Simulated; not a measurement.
{"what": "Modifying a surface, as before an etch: O replaced by S, on bare tetragonal SrTiO₃(001), TiO₂-ended", "coverage": "9 exchanges in the cell, which is 7.4 per nm², or 9/4 for each (1×1) cell of the unreconstructed face (a tetragonal cell, with twice the cubic one's area)", "series": "The coverage changes, through 1, 3, 6, 9, 12 and 18 in the cell.", "method": "Plane-wave PAW DFT in our DFT code, with a smooth cutoff centred on 570 eV, a Γ-centred 2×2 mesh, a dipole correction, and Gaussian smearing of 0.02 eV, extrapolated to zero. Slabs and gases were relaxed in r²SCAN+rVV10. RPBE, rev-vdW-DF2 and HSE06 are single points on the r²SCAN+rVV10 structures and lattice, and of those only rev-vdW-DF2 has dispersion. The cell keeps the untreated lattice, so a modified layer can be strained. Energies have no zero-point, thermal or spin–orbit terms, and none is a barrier. Each slab's energy had a search for lower electronic states, spin-polarised ones included (a lighter one in HSE06). Each gas is the lowest of a few shapes, in each functional's own lowest spin, which needn't be the measured ground state.", "starting_surface": "Sr₁₆Ti₂₄O₆₄, over 121.1 Å². The slab was cut from the bulk crystal, with 5 planes, of which the lowest 2 are held. Its back is bare and relaxed. This slab is the plain cut of the crystal's low-temperature form, and leaves out any reconstruction of the real face.", "search": "Basin hopping with short anneals, on the learned potentials PET-MAD-XS and PET-MAD-S (1.6), which have no spin, tried 8,799 structures, with the added atoms on the surface, in its bonds and beneath it. From the lowest, 200 more were tried on another learned potential. The lowest structures at a neighbouring coverage (after a further search) were also tried here, first on a learned potential. The structure shown was missed by this coverage's own search, and found by a further search from a neighbouring coverage's lowest. The surface's own atoms could move, but none was added or lost beyond the exchange, which fixes only the net composition. A structure didn't count if a molecule had come off, if two like added atoms had bonded, if one lay among the held atoms, or if it stood over 6 Å above the starting top. DFT calculated 24 of them and relaxed 19, with PET-MAD-S choosing the optimiser's steps. The lowest in this cell needn't be the real surface's form, nor one that it can reach.", "known_errors": "This surface's values haven't been checked against measurements. On elemental metals, r²SCAN+rVV10 overbound 14 measured adatoms by a mean 12% of their bonds (0.41 eV), and RPBE erred by 5%. Against nine measured enthalpies of reactions among main-group gases, the bare electronic energies were off by a mean 2% (0.16 eV) in r²SCAN+rVV10, 8% in RPBE, 5% in rev-vdW-DF2 and 2% in HSE06. Against four of tungsten's fluorides, which also lack spin–orbit coupling, r²SCAN+rVV10 overbound by a mean 7% (0.9 eV). Removal energies haven't been checked against measurements, and aren't etch rates. They can jump by several eV between coverages, with how well the hole heals. Of about 1,600 whose remaining atoms another calculation also reached, a fifth were over 10% lower with the rest in its lowest known form. RPBE's removal energies can be far below the others'. In one test each on Si, TiN and HfO₂, relaxing the slabs in RPBE at its own volume raised them by 1, 5 and 19% (up to 0.65 eV), which closed under a fifth of that difference. A second search, twice as hard and from another seed, ended over 0.05 eV a cell above or below the first in 3 of 78 plain overlayers, and in 33 of 76 rebuilt layers. Those 33 differed by a median 3% of the mean reaction energy (0.04 eV), and four by over 10%. On the same structures and one k-point, VASP differed from our DFT code by a mean 0.7% in both 173 reaction energies (0.01 eV) and 100 removal energies (0.03 eV). Lower structures can still have been missed. A rebuilt layer's shift of levels depends on the structure that its search ended in, which all the methods share. In 76 such layers a second search moved it by a mean 22% (0.24 eV) in r²SCAN+rVV10, and by up to 2 eV, with a change of sign. It moved 78 plain overlayers' shifts by a mean 4%, and seven of those by 0.05 to 0.5 eV.", "lowest_structure_in_r²SCAN+rVV10": "Back bonds broken in the cell, besides those of the atoms that were exchanged: 8. Added atoms that lie beneath a neighbour: 4. Atoms other than H, N, O, S and halogens that lie over 1.2 Å from the starting places that they best match: 1 Sr (up to 6.6 Å; 1 lifted by over 1.5 Å, and at most 3.3) and 3 Ti (up to 4.2 Å; 1 lifted by over 1.5 Å, and at most 1.8).", "reaction_energies_eV (negative is downhill)": [{"reaction": "O(surface) + H₂S(g) → S(surface) + H₂O(g)", "mean_from_the_starting_surface": {"r²SCAN+rVV10": 0.16, "RPBE": 0.06, "rev-vdW-DF2": 0.16, "HSE06": 0.03}, "methods_on_its_sign": "too near zero to tell", "mean_from_6_to_9_in_the_cell": {"r²SCAN+rVV10": 0.47, "RPBE": 0.56, "rev-vdW-DF2": 0.45, "HSE06": 0.5}}, {"reaction": "O(surface) + 1/2 S₂(g) → S(surface) + 1/2 O₂(g)", "mean_from_the_starting_surface": {"r²SCAN+rVV10": 1.83, "RPBE": 1.65, "rev-vdW-DF2": 1.81, "HSE06": 1.71}, "methods_on_its_sign": "they agree"}], "the_modified_layer": {"about": "All in r²SCAN+rVV10, as means over each group. For the surface's own atoms, two numbers are the values before and after the modification. Bonds are judged by distance. A back bond joins two of the starting surface's atoms, other than H and terminal groups, and counts as broken once it's 25% longer or another atom has gone into it. ICOHP (more negative for a stronger covalent bond, and not a bond energy) and the bond order ICOBI come from our DFT code's own, still provisional projection, and compare only between bonds of the same elements. Bader's charges are left out where their basins are in doubt. Löwdin's depend on the projection, and show only trends.", "added_atoms": [{"atoms": "3 S, bonded to 2 Ti", "height_over_those_Å": 1.27, "Bader_charge_e": -0.97, "Löwdin_charge_e": -0.51, "S–Ti": {"length_Å": 2.328, "range_Å": [2.22, 2.45], "ICOHP_eV": -4.16, "ICOBI": 0.95}}, {"atoms": "2 S, bonded to 1 Sr and 2 Ti", "height_over_those_Å": 0.89, "Bader_charge_e": -1.12, "Löwdin_charge_e": -0.7, "S–Sr": {"length_Å": 2.993, "ICOHP_eV": -0.97, "ICOBI": 0.15}, "S–Ti": {"length_Å": 2.382, "range_Å": [2.34, 2.48], "ICOHP_eV": -3.7, "ICOBI": 0.8}}, {"atoms": "1 S, bonded to 5 Sr and 1 Ti, with at least one of those over 0.6 Å above it", "height_over_those_Å": 0.45, "Bader_charge_e": -1.39, "Löwdin_charge_e": -1.15, "S–Ti": {"length_Å": 2.599, "ICOHP_eV": -2.45, "ICOBI": 0.49}, "S–Sr": {"length_Å": 2.946, "range_Å": [2.87, 3.04], "ICOHP_eV": -1.02, "ICOBI": 0.15}}, {"atoms": "1 S, bonded to 3 Sr and 2 Ti, with at least one of those over 0.6 Å above it", "height_over_those_Å": 0.47, "Bader_charge_e": -1.24, "Löwdin_charge_e": -0.84, "S–Ti": {"length_Å": 2.448, "range_Å": [2.31, 2.59], "ICOHP_eV": -3.24, "ICOBI": 0.64}, "S–Sr": {"length_Å": 2.929, "range_Å": [2.89, 3.0], "ICOHP_eV": -0.93, "ICOBI": 0.12}}, {"atoms": "1 S, bonded to 2 Ti, with at least one of those over 0.6 Å above it", "height_over_those_Å": -0.03, "Bader_charge_e": -1.08, "Löwdin_charge_e": -0.63, "S–Ti": {"length_Å": 2.435, "ICOHP_eV": -3.18, "ICOBI": 0.7}}, {"atoms": "1 S, bonded to 2 Sr and 2 Ti, with at least one of those over 0.6 Å above it", "height_over_those_Å": 0.85, "Bader_charge_e": -1.17, "Löwdin_charge_e": -0.79, "S–Sr": {"length_Å": 3.074, "range_Å": [3.01, 3.14], "ICOHP_eV": -0.85, "ICOBI": 0.14}, "S–Ti": {"length_Å": 2.459, "range_Å": [2.43, 2.49], "ICOHP_eV": -3.16, "ICOBI": 0.66}}], "lowest_and_highest_added_atom_over_the_starting_top_Å": [-1.35, 2.91], "mean_distance_to_the_nearest_like_added_atom_Å": {"S": 3.48}, "the_surface's_atoms": [{"atoms": "3 Sr, bonded to 1 S of the added atoms", "rise_Å": -0.22, "Bader_charge_e": [1.62, 1.59], "change_of_Löwdin_charge_e": -0.03, "back_bonds_an_atom": {"before": 8.0, "kept": 5.7, "broken": 0.7, "lost_in_the_exchange": 1.7, "new": {"O": 2.7}}, "kept_back_bonds": {"to": "O", "length_Å": [2.699, 2.693], "ICOHP_eV": [-0.57, -0.58], "ICOBI": [0.063, 0.065]}}, {"atoms": "1 Sr, bonded to 2 S of the added atoms", "rise_Å": -0.11, "Bader_charge_e": [1.62, 1.6], "change_of_Löwdin_charge_e": -0.04, "back_bonds_an_atom": {"before": 8.0, "kept": 4.0, "lost_in_the_exchange": 4.0, "new": {"O": 2.0}}, "kept_back_bonds": {"to": "O", "length_Å": [2.686, 2.645], "ICOHP_eV": [-0.59, -0.62], "ICOBI": [0.065, 0.07]}}, {"atoms": "1 Sr, bonded to 3 S of the added atoms", "rise_Å": -0.23, "Bader_charge_e": [1.62, 1.56], "change_of_Löwdin_charge_e": -0.06, "back_bonds_an_atom": {"before": 8.0, "kept": 3.0, "lost_in_the_exchange": 5.0, "new": {"O": 3.0}}, "kept_back_bonds": {"to": "O", "length_Å": [2.714, 2.643], "ICOHP_eV": [-0.54, -0.61], "ICOBI": [0.059, 0.068]}}, {"atoms": "1 lifted Sr, bonded to 4 S of the added atoms", "rise_Å": 3.33, "Bader_charge_e": [1.62, 1.61], "change_of_Löwdin_charge_e": -0.05, "back_bonds_an_atom": {"before": 8.0, "kept": 1.0, "broken": 5.0, "lost_in_the_exchange": 2.0}, "kept_back_bonds": {"to": "O", "length_Å": [2.628, 2.461], "ICOHP_eV": [-0.69, -0.86], "ICOBI": [0.079, 0.1]}}, {"atoms": "4 Ti, bonded to 1 S of the added atoms", "rise_Å": 0.07, "Bader_charge_e": [2.31, 2.24], "change_of_Löwdin_charge_e": -0.08, "back_bonds_an_atom": {"before": 5.5, "kept": 4.5, "lost_in_the_exchange": 1.0}, "kept_back_bonds": {"to": "O", "length_Å": [1.931, 1.921], "ICOHP_eV": [-4.85, -4.86], "ICOBI": [0.747, 0.737]}}, {"atoms": "2 Ti, bonded to 2 S of the added atoms", "rise_Å": 0.05, "Bader_charge_e": [2.29, 2.14], "change_of_Löwdin_charge_e": -0.15, "back_bonds_an_atom": {"before": 5.0, "kept": 3.0, "lost_in_the_exchange": 2.0}, "kept_back_bonds": {"to": "O", "length_Å": [1.946, 1.86], "ICOHP_eV": [-4.6, -5.53], "ICOBI": [0.724, 0.885]}}, {"atoms": "2 Ti, bonded to 3 S of the added atoms", "rise_Å": 1.12, "Bader_charge_e": [2.29, 2.0], "change_of_Löwdin_charge_e": -0.29, "back_bonds_an_atom": {"before": 5.0, "kept": 1.5, "broken": 0.5, "lost_in_the_exchange": 3.0}, "kept_back_bonds": {"to": "O", "length_Å": [1.988, 1.822], "ICOHP_eV": [-4.22, -5.92], "ICOBI": [0.652, 0.958]}}, {"atoms": "1 lifted Ti, bonded to 3 S of the added atoms", "rise_Å": 1.8, "Bader_charge_e": [2.29, 1.92], "change_of_Löwdin_charge_e": -0.35, "back_bonds_an_atom": {"before": 5.0, "kept": 1.0, "lost_in_the_exchange": 4.0}, "kept_back_bonds": {"to": "O", "length_Å": [1.863, 1.818], "ICOHP_eV": [-5.66, -5.96], "ICOBI": [0.953, 0.987]}}], "broken_back_bonds_in_the_cell": 8}, "levels_eV": {"about": "The edges are the highest filled and lowest empty levels on the mesh, from the vacuum over the top face. The whole slab's are often states of its untreated back, so the upper half's take only levels with a third or more of their weight above about the starting slab's middle, and can jump by 1 eV or more as a level crosses that share. They are a thin slab's, which may be surface states, and aren't the bulk's ionisation energy or electron affinity.", "edges": {"r²SCAN+rVV10": {"before": {"whole_slab": [-5.5, -3.78], "upper_half": [-5.5, -3.78]}, "after": {"whole_slab": [-6.27, -5.01], "upper_half": [-6.27, -5.01]}}, "HSE06": {"before": {"whole_slab": [-6.16, -3.3], "upper_half": [-6.16, -3.3]}, "after": {"whole_slab": [-6.65, -4.61], "upper_half": [-6.65, -4.61]}}}, "rise_of_the_vacuum_level_over_the_held_atoms'_potential": {"r²SCAN+rVV10": 1.22, "RPBE": 1.23, "rev-vdW-DF2": 1.07, "HSE06": 1.3}}, "other_structures": {"others_that_r²SCAN+rVV10_relaxed_to_within_0.01_to_0.2_eV_a_cell": 3, "some_with_other_sites_or_bonds (which needn't be the next lowest)": [{"r²SCAN+rVV10_energy_above_this_one_eV_a_cell": 0.04, "added_atoms": "4 S bonded to 1 Sr and 2 Ti; 2 S bonded to 2 Ti; 1 S bonded to 3 Sr and 2 Ti, with at least one of those over 0.6 Å above it; 1 S bonded to 3 Ti, with at least one of those over 0.6 Å above it; 1 S bonded to 5 Sr and 1 Ti, with at least one of those over 0.6 Å above it. Broken bonds of the surface's own: 8. New ones: 1."}, {"r²SCAN+rVV10_energy_above_this_one_eV_a_cell": 0.09, "added_atoms": "3 S bonded to 1 Sr and 2 Ti; 3 S bonded to 2 Ti; 1 S bonded to 1 Sr and 3 Ti, with at least one of those over 0.6 Å above it; 1 S bonded to 2 Sr and 2 Ti, with at least one of those over 0.6 Å above it; 1 S bonded to 4 Sr and 1 Ti, with at least one of those over 0.6 Å above it. Broken bonds of the surface's own: 7."}, {"r²SCAN+rVV10_energy_above_this_one_eV_a_cell": 0.35, "added_atoms": "5 S bonded to 2 Ti; 2 S bonded to 1 Sr and 2 Ti; 1 S bonded to 3 Sr and 1 Ti; 1 S bonded to 4 Sr and 1 Ti, with at least one of those over 0.6 Å above it. Broken bonds of the surface's own: 7."}]}, "structure": {"about": "Relaxed in r²SCAN+rVV10, in Cartesian Å, and without its 40 deepest atoms.", "cell": [[11.005, 0.0, 0.0], [0.0, 11.005, 0.0], [0.0, 0.0, 27.0]], "added": ["S 1.86 8.40 12.70", "S 0.66 4.94 12.04", "S 4.16 5.29 11.88", "S 1.00 0.67 11.74", "S 7.51 4.51 11.21", "S 6.27 1.70 10.47", "S 4.38 8.44 10.31", "S 2.69 2.81 8.48", "S 5.60 5.58 8.43"], "others": ["Ti 2.19 6.52 11.49", "Sr 3.33 2.47 11.28", "Ti 2.54 9.88 10.97", "O 7.17 7.43 10.83", "Ti 6.02 6.06 10.65", "O 3.76 0.20 10.42", "O 9.78 9.49 9.97", "Ti 10.84 5.53 9.86", "Ti 10.85 10.92 9.86", "O 1.50 6.58 9.81", "O 9.48 1.26 9.80", "Ti 8.43 2.73 9.79", "Ti 8.27 8.37 9.75", "O 9.62 6.80 9.73", "Ti 5.45 10.55 9.71", "O 7.15 9.86 9.71", "O 1.43 9.76 9.59", "O 9.87 3.96 9.58", "O 8.08 2.78 7.99", "Sr 0.16 8.21 7.97", "O 0.01 0.12 7.93", "O 5.34 11.00 7.93", "O 8.28 8.19 7.90", "O 0.14 5.48 7.87", "Sr 2.76 5.72 7.85", "Sr 8.40 5.51 7.76", "Sr 2.74 10.86 7.76", "Sr 8.22 11.00 7.75", "Sr 5.53 2.67 7.72", "O 2.63 8.23 7.68", "Sr 10.94 2.74 7.68", "O 4.11 4.19 5.98", "O 9.58 9.69 5.97", "O 9.56 4.15 5.97", "Ti 2.84 8.23 5.96", "Ti 8.22 8.18 5.95", "O 6.88 1.35 5.95", "O 9.68 6.93 5.94", "Ti 11.00 10.92 5.93", "Ti 0.09 5.52 5.93", "O 9.61 1.43 5.93", "O 4.14 1.45 5.91", "O 1.41 1.37 5.91", "Ti 5.50 10.88 5.91", "O 6.83 4.10 5.90", "O 1.30 9.63 5.88", "Ti 2.75 2.71 5.88", "O 6.87 9.64 5.87", "Ti 8.24 2.75 5.86", "O 1.34 4.08 5.86", "Ti 5.48 5.52 5.85", "O 6.98 6.80 5.82", "O 4.17 6.86 5.82", "O 1.41 6.82 5.80", "O 4.05 9.74 5.80"]}, "run_times": ["r²SCAN+rVV10 relaxation of the starting surface in our DFT code, with other functionals' single points (104 atoms): 1,175 s on 16 vCPUs (Intel Xeon).", "r²SCAN+rVV10 relaxations of a gas in our DFT code, with other functionals' single points, 4 runs (2 to 3 atoms): 143 to 800 s each on 8 vCPUs (AMD EPYC).", "relaxations with the treatment undone, on the learned potential PET-MAD-S (1.6): 156 s on 16 vCPUs (AMD EPYC 9755).", "HSE06 single points in our DFT code, from r²SCAN+rVV10's states, 2 runs (104 atoms): 50 to 51 s each on one H100.", "basin hopping on the learned potentials PET-MAD-XS and PET-MAD-S (1.6), 3 runs (104 atoms): 1,503 to 2,579 s each on 16 vCPUs (AMD EPYC, Intel Xeon).", "random changes to structures, with no calculation: 8 s on 4 vCPUs (AMD EPYC).", "relaxations with a learned potential, and not DFT, 2 runs (104 atoms): 4 to 12 s each on one shared H100.", "r²SCAN+rVV10 relaxations of a coverage's candidates in our DFT code, with other functionals' single points, 2 runs (104 atoms): 2,083 to 4,448 s each on 16 vCPUs (Intel Xeon 6975P-C)."]}